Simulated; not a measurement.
{"formula": "Pd2SbTe2", "space_group": "P6_3/mmc", "property": "optical response and colour of a metal", "method": {"name": "r²SCAN+rVV10", "program": "dft", "known_error": "In our tests on 21 metals, its reflectance near 633 nm missed the measured one by 4 percentage points in the median, but by 19 to 28 in copper, TiN and AuAl₂, and in an earlier test by 38 in VN."}, "notes": ["The spectrum is that of independent particles, without local fields or spin–orbit coupling. The free electrons' damping isn't calculated, but taken as 0.1 eV. The transitions between bands are smeared by 0.1 eV, and their lifetimes, which would smooth peaks and dips, are left out.", "A reflectance is a flat surface's at normal incidence, and the colour is that of its mirror reflection in daylight. They and ε are means over polarisations. The film is free-standing and has that mean ε, and the sunlight is AM1.5G. The sphere is far smaller than the wavelength, and a value for a range is a mean over photon energy. The dip is the lowest clear local minimum from 390 to 750 nm, and its place is only rough.", "Local fields would change ε most for light polarised perpendicular to its layers.", "The lowest plasmon is taken as the first energy at which ε₁ rises through zero with an ε₂ under 2, or under 5 if that zero is sharp. The strongest peak of energy loss can lie far higher. Over 8 eV ε₁ often grazes zero, so the plasmon can be many eV wide, and another zero could have counted. Its energy hasn't been tested against measurement."], "structure": {"cell": {"a": 4.098, "c": 15.74}, "sites": [["Pd", "4e", 0, 0, 0.161], ["Sb", "2c", "1/3", "2/3", 0.25], ["Te", "4f", "1/3", "2/3", 0.578]], "relaxed_in": "r²SCAN+rVV10", "starting_structure": "a calculated one from the Alexandria database"}, "values": {"unscreened_plasma_energy_of_free_electrons_eV": 4.66, "least_unscreened_plasma_energy_over_polarisations_eV": 4.57, "polarisation_of_plasmon_and_onset": "none, as they are those of the mean ε", "lowest_plasmon_eV": 17.25, "interband_onset_eV": null, "reflectance_percent": {"450 nm": 66, "550 nm": 64, "633 nm": 62, "650 nm": 62}, "permittivity_at_633_nm": {"ε1": -7.8, "ε2": 21}, "dip_in_reflectance": {"wavelength_nm": 650, "reflectance_percent": 62}, "interband_ε2": {"0.5 eV": 52, "0.75 eV": 53, "1 eV": 72, "1.25 eV": 46, "1.5 eV": 23, "2 eV": 21, "3 eV": 9.6, "5 eV": 4.5}, "plasmonic_quality_−ε1/ε2_at_633_nm": 0.36, "colour_CIELAB": {"L*": 84, "a*": -1, "b*": -2, "C*": 2}, "sunlight_absorbed_by_an_opaque_piece_percent": 31, "daylight_through_a_10_nm_film_percent": 20, "width_of_hyperbolic_range_eV": 0.0, "absorption_of_a_small_sphere_in_water_um2_per_um3": {"400 to 700 nm": 15, "700 to 1350 nm": 3.7}, "mean_interband_ε2_from_800_to_2500_nm": 51}, "ground_state": {"method": "r²SCAN+rVV10", "program": "dft", "energy_above_hull_meV_per_atom": 0, "magnetic_order": "none"}, "notes_on_the_results": {"notes": ["The free electrons' plasma energy is 4.66 eV (4.6 across c and 4.8 along c). The mean ε₁ first rises through zero at 0.81 eV, but with an ε₂ of 61 that is too damped to count as a plasmon. The lowest zero that is sharp, or has little loss, is the plasmon at 17.25 eV.", "Up to 8 eV, the mean ε₂ of the transitions between bands has local peaks of 74 at 1.0 eV and 5.7 at 5.6 eV. It is already over 1 at 0.3 eV, the lowest energy that is looked at, so no onset is given. A clear window, in which it stays under 1 just above the plasmon, is looked for only where the plasmon lies under 5 eV.", "At 633 nm, depending on the polarisation, it reflects 65% across c and 56% along c, a contrast of 9 points.", "Between 0.5 and 5 eV, a small sphere of it in water absorbs with its most prominent peak at 4.20 eV, where its cross-section for each volume is 94 μm² per μm³ and ε is −2.2 + 4.0i for the polarisation that absorbs most. The sphere's plasmon needs ε₁ near −3.5 and a small ε₂.", "From 4.81 eV to 5.65 eV, ε₁ is negative for one polarisation and positive for another, and that is the widest of several such stretches. But to count as hyperbolic it has to be larger in size than ε₂ in both, and no such range is 0.05 eV wide. Within that stretch it comes nearest at 5.02 eV, where ε is 0.75 + 4.8i across c and −0.62 + 4.2i along c."]}, "run_times": {"this_property": ["r²SCAN+rVV10 single point with independent-particle optics (10 atoms, 363 k-points, 170 bands, k·p interpolation between the k-points): 91 s on 4 vCPUs (AMD EPYC)."]}}